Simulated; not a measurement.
{"formula": "Sr3In2Al2", "space_group": "C2/m", "property": "orbital make-up of the electronic states", "method": {"name": "r²SCAN, with Löwdin's projections of the states", "program": "our DFT code", "known_error": "In our tests on 61 crystals, our DFT code and VASP agreed within 0.05 eV on a centre and 1 point on a share nine times in ten, but another choice of orbitals often changes a share by 10 to 60% of itself, and typically moves a centre by 0.1 eV, or by 0.3 for an early metal's d and 0.7 for a metal's p."}, "notes": ["Our DFT code projects the states on free atoms' orbitals, made orthogonal by Löwdin's method, and our own script averages over energy, so counts and shares are approximate.", "A shell's centre is the mean energy of the middle 80% of its filled states, over all its element's atoms, and its marks are the means around their 10% and 90% points. Its count includes its share of the bonds, so a formally empty shell has one too.", "Energies are from the Fermi level, and states are counted down to −17 eV. A shell may have gaps between its marks, so its centre is a mean and needn't be a level. Weight in a distant band can pull a mark far out, and the centre too.", "Densities of states are of both spins, and are converged to about 5%, except beside narrow peaks and in dips. Those at the Fermi level are averaged over about 0.1 eV, so beside a steep edge they take in its tail.", "The rest of the states lies in shells that aren't named, such as most elements' outer s, or in no orbital, as between the atoms. Most metals' empty p shells aren't projected on, so their neighbours' counts and shares take in part of that weight.", "The empty d shell of Sr is projected on for the shares, and not for the counts.", "The d shell of Sr is wide enough to take in part of the neighbours' states, so its weight at the Fermi level can be too high.", "These states are calculated without spin–orbit coupling, which would split In 5p."], "values": {"filled_shells": {"In 5s": {"electrons_per_atom": 1.4, "centre_eV": -5.18, "lower_mark_eV": -6.7, "upper_mark_eV": -2.3}, "In 5p": {"electrons_per_atom": 2.7, "centre_eV": -1.29, "lower_mark_eV": -4.0, "upper_mark_eV": -0.3}, "Al 3p": {"electrons_per_atom": 2.7, "centre_eV": -1.92, "lower_mark_eV": -5.4, "upper_mark_eV": -0.4}}, "states_at_the_fermi_level_per_eV_per_atom": 0.41, "mean_states_per_eV_per_atom_in_ranges_from_the_fermi_level": {"−1.5 to 0 eV": 0.69, "−0.3 to 0 eV": 0.52, "0 to 0.3 eV": 0.39, "0 to 1.5 eV": 0.54}, "shares_at_the_fermi_level_percent": {"In 5p": 38, "Sr 4d": 37, "Al 3p": 19, "In 5s": 2, "the rest": 5}, "states_at_the_fermi_level_per_eV_per_atom_of_its_element": {"Sr 4d": 0.35, "In 5s": 0.024, "In 5p": 0.54, "Al 3p": 0.27}}, "structure": {"cell": {"a": 12.488, "b": 4.464, "c": 8.992, "beta": 115.06}, "sites": [["Sr", "2a", 0, 0, 0], ["Sr", "4i", 0.1919, 0, 0.6458], ["In", "4i", 0.4784, 0, 0.6637], ["Al", "4i", 0.3021, 0, 0.0642]], "relaxed_in": "r²SCAN", "starting_structure": "a calculated one from the Alexandria database"}, "ground_state": {"method": "r²SCAN", "program": "our DFT code", "energy_above_hull_meV_per_atom": 24, "magnetic_order": "none"}, "notes_on_the_results": {"notes": ["Within 1.5 eV of the Fermi level the density of states, per eV and atom and averaged over about 0.1 eV, is highest (0.96) at −0.70 eV. It stays above half of that from −1.88 to −0.12 eV, which reaches beyond those 1.5 eV. Within 1.5 eV of the Fermi level it is lowest (0.38) at +0.15 eV."]}, "run_times": {"this_property": ["Our DFT code, r²SCAN single point with density of states, 2 runs (7 atoms, 9×9×9 k-mesh, 17×17×17 k-mesh for the density of states): 74 to 80 s each on 16 vCPUs (AMD EPYC).", "Of these, the runs added for the analysis of the shells (methods run: r²SCAN) used 20 vCPU-minutes.", "Of these, the runs added for the analysis of the Fermi level (methods run: r²SCAN) used 21 vCPU-minutes.", "A calculation may also rest on runs that weren't added for it."]}}